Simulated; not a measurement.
{"formula": "Gd2W2O9", "space_group": "Cmcm", "property": "altermagnetism and spin splitting", "method": {"name": "r²SCAN", "program": "dft", "known_error": "Its classing of a given order agreed with a second analysis for all 137 antiferromagnets in our tests, so it is as sure as the calculated order and structure."}, "notes": ["These values belong to the calculated collinear order, which may well not be the real one, and another order would have others.", "The values leave out spin–orbit coupling.", "The remaining notes are on the crystal's structure and ground state.", "The gap in r²SCAN is typically 20 to 30% too narrow, by our tests.", "With spin–orbit coupling a gap in r²SCAN is usually too narrow, so it needn't be nearer the real one than the gap without.", "r²SCAN can choose the wrong magnetic order, or give one to a crystal that really has none."], "caution": "Some of these results are doubtful; see the notes after them.", "structure": {"cell": {"a": 15.49, "b": 11.803, "c": 7.144}, "sites": [["Gd", "8e", 0.2738, 0, 0], ["Gd", "8g", 0.1426, 0.2308, 0.25], ["W", "4a", 0, 0, 0], ["W", "4c", 0, 0.4529, 0.25], ["W", "8g", 0.1227, 0.7718, 0.25], ["O", "4b", 0, 0.5, 0], ["O", "4c", 0, 0.0581, 0.25], ["O", "4c", 0, 0.302, 0.25], ["O", "4c", 0, 0.7316, 0.25], ["O", "8g", 0.1192, 0.4692, 0.25], ["O", "8g", 0.2124, 0.0795, 0.25], ["O", "8g", 0.2317, 0.8439, 0.25], ["O", "16h", 0.0861, 0.1084, 0.5604], ["O", "16h", 0.1476, 0.3173, 0.5496]], "relaxed_in": "r²SCAN", "starting_structure": "a calculated one from the Materials Project"}, "values": {"is_altermagnet": false, "largest_spin_moment_within_a_sphere_μB": 6.84, "best_other_order_less_best_altermagnet_meV_per_magnetic_atom": 0.0}, "ground_state": {"method": "r²SCAN", "program": "dft", "energy_above_hull_meV_per_atom": 58, "magnetic_order": "antiferromagnetic", "kind_of_order_is_decided_in_this_method": false}, "notes_on_the_results": {"notes": ["In the calculated order, spins are opposed in all of the Gd1–Gd1 pairs at 3.57 Å and in half of the Gd1–Gd2 pairs at 3.84 Å. An element's sites are numbered as they come in the structure. The real crystal's pattern can be another.", "It isn't an altermagnet, since an inversion takes one spin's atoms to the other's, which makes the two spins' bands the same at every k-point. Of the orders that were searched, the best altermagnet lies within 0.5 meV per Gd of it, which is too close to rank. That compares the best order of each sort on the structure and k-points of the search's rougher runs, and so leaves out what each gains by relaxing. The two oppose about the same shares of the near pairs of spins, so a list of orders by those shares may show them as one.", "The remaining notes are on the crystal's structure and ground state.", "The crystal's relaxation began in space group C222_1 with 52 atoms in the primitive cell, and ended within 0.03 Å of the higher symmetry of space group Cmcm.", "Another structure of this formula, one from the Materials Project in space group P2_1/c, lies 58 meV per atom below the crystal.", "The magnetic order is undecided, since the lowest states are too close to rank with confidence.", "The ground state's band edges weren't searched for again with spin–orbit coupling, so its gap with that may be too wide."]}}